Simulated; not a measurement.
{"formula": "C10H8Cl2CuN2", "space_group": "C2/c", "property": "relaxed structure and formation energy", "method": {"name": "r²SCAN+rVV10", "program": "dft", "known_error": "On molecular and organic crystals with hydrogen in our tests, none with a Hubbard U, it put 14 formation energies 0.1 eV per atom below their measured enthalpies, and made volumes 5% too small, on average. Its competing phases and elements may have used any of our builds. Put on one zero, their energies agreed within 0.13 meV per atom in nine of ten, but about one magnetic run in fifty ended in another state."}, "notes": ["The hull is built from a list of measured and predicted phases of these elements, in the same method. Most of those were relaxed by a learned potential and then loosely by DFT, which in a few left the potential's cell as it was.", "In our tests the cohesive energies of 22 transition metals missed by 0.4 eV per atom on average, and a compound carries its elements' errors in proportion.", "The formation energy leaves out zero-point energy, which matters with so much hydrogen.", "The cohesive energy is relative to free atoms, and not to free molecules.", "An organic compound can lie far above the hull and still keep, since its bonds change only over high barriers.", "The groups are judged by their atoms' distances, and leave out bonds to metals.", "A label such as H1 counts that element's sites, in the structure's order.", "The formation energy is relative to N₂ molecules, H₂ molecules, fcc Cu, graphite and Cl₂ molecules.", "Our list of phases has no other structure of this formula, so none was compared.", "r²SCAN binds monovalent Cu in halides too weakly against divalent Cu and the metal, by 0.3 to 0.5 eV for each Cu atom in our tests against measurement. So it makes the real CuCl, CuBr and CuI unstable, and halides with less Cu too stable.", "Without a U, the gap in r²SCAN+rVV10 of a compound with moments on an open d shell can be several times too narrow.", "r²SCAN+rVV10 can choose the wrong magnetic order, or give one to a crystal that really has none."], "caution": "Some of these results are doubtful; see the notes after them.", "values": {"formation_energy_eV_per_atom": -0.12, "energy_above_hull_meV_per_atom": 248, "cohesive_energy_eV_per_atom": 5.0, "band_gap_eV": 1.46, "gap_is_direct": false, "least_direct_gap_eV": 1.78, "density_g_per_cm3": 1.96, "volume_Å3_per_atom": 10.71, "magnetic_order": "ferromagnetic", "kind_of_order_is_decided_in_this_method": false, "net_moment_μB_per_formula_unit": 1.0, "covalent_groups_of_non_metals_per_formula_unit": {"C10H8N2": 1}, "dimensions_of_bonding": 0, "is_polar": false, "nearest_neighbours_Å": {"H–C": 1.08, "N–C": 1.33, "N–Cu": 2.02, "Cu–Cl": 2.27}, "neighbours": {"N": "2 C at 1.33 and 1.35 Å (119° apart) and 1 Cu at 2.02 Å", "H1, H2, H3 and H4": "1 C at 1.08 Å", "Cu": "2 N at 2.02 Å (81° apart) and 4 Cl (2 at 2.27 and 2 at 3.02 Å)", "C1": "1 N at 1.35 Å and 2 C at 1.39 and 1.46 Å", "C2, C4 and C5": "1 H at 1.08 Å and 2 C at 1.39 Å (C–C–C 119°)", "C3": "1 H at 1.08 Å, 1 N at 1.33 Å and 1 C at 1.39 Å (N–C–C 122°)", "Cl": "2 Cu at 2.27 and 3.02 Å (89° apart)"}, "shortest_distances_of_other_pairs_Å": {"Cu–C": 2.85, "Cu–Cu": 3.75}, "lowest_mixture_of_other_formulas": [{"formula": "NH4Cl", "space_group": "P-43m", "share_of_atoms": 0.522, "formation_energy_eV_per_atom": -0.706, "structure_is_from": "the Materials Project"}, {"formula": "C", "share_of_atoms": 0.435}, {"formula": "Cu", "share_of_atoms": 0.043}], "energy_above_that_mixture_meV_per_atom": 248}, "measured": ["Measured at an unlisted temperature: a = 17.080 Å, b = 8.950 Å, c = 7.230 Å and β = 112.52° (Wang et al., Acta Crystallographica E, 2004; COD 2203801). The relaxed volume is 3.5% smaller. In the measured cell, the relaxed fractional coordinates put every atom but H within 0.10 Å of its measured place, and every H within 0.18 Å. A measured place of H is often rough, above all where it was found with X-rays, which hardly see H and put it too near the atom that it is bonded to.", "Measured: volume 11.10 Å³/atom (293 K, diffraction)."], "structure": {"cell": {"a": 16.46, "b": 8.992, "c": 7.104, "beta": 110.41}, "sites": [["N", "8f", 0.0741, 0.2379, 0.3992], ["H", "8f", 0.062, 0.3887, 0.8517], ["H", "8f", 0.1712, 0.1162, 0.598], ["H", "8f", 0.2047, 0.4083, 0.1183], ["H", "8f", 0.2382, 0.1596, 0.2476], ["Cu", "4e", 0, 0.0672, 0.25], ["C", "8f", 0.0421, 0.3734, 0.3309], ["C", "8f", 0.0876, 0.4972, 0.9085], ["C", "8f", 0.1503, 0.2281, 0.5485], ["C", "8f", 0.1679, 0.4917, 0.5595], ["C", "8f", 0.1996, 0.3525, 0.6325], ["Cl", "8f", 0.089, 0.1082, 0.9461]], "relaxed_in": "r²SCAN+rVV10", "before_relaxation": {"source": "a measured one from the Crystallography Open Database", "space_group": "C2/c", "cell": {"a": 17.08, "b": 8.95, "c": 7.23, "beta": 112.52}, "sites": [["N", "8f", 0.0739, 0.2398, 0.3989], ["H", "8f", 0.0635, 0.4032, 0.8582], ["H", "8f", 0.1712, 0.1347, 0.5972], ["H", "8f", 0.1977, 0.4207, 0.1126], ["H", "8f", 0.2486, 0.1561, 0.2649], ["Cu", "4e", 0, 0.0671, 0.25], ["C", "8f", 0.0424, 0.3744, 0.3322], ["C", "8f", 0.0869, 0.4981, 0.9087], ["C", "8f", 0.1495, 0.2306, 0.547], ["C", "8f", 0.1656, 0.4917, 0.5588], ["C", "8f", 0.1972, 0.3539, 0.63], ["Cl", "8f", 0.086, 0.1062, 0.9539]]}}, "notes_on_the_results": {"notes": ["DFT reaches this structure both by itself and after a learned potential has taken the relaxation's first steps. No distortion of lower symmetry was looked for, except any that an order of spins or orbitals brings, so the crystal may be unstable against one.", "Another state ties with parallel spins, which are shown by convention.", "The lowest orders that were compared lie within 1 meV per magnetic atom of each other, so in this method the crystal would order only below about 10 K, if at all, unless other pairs of spins couple more strongly.", "Through its 2 N and 4 Cl, Cu shares edges with 2 Cu. That count leaves out C.", "The strongest bonds, judged by their lengths, form separate CuC₁₀N₂H₈Cl₂ groups, and the shortest contact between those is H–H at 2.33 Å. Between atoms other than H it is Cu–Cl at 3.02 Å.", "The magnetic order is undecided, since the lowest states are too close to rank with confidence.", "The gap depends on the order: in r²SCAN+rVV10 and on the same k-points, another state, with opposed spins and no net moment, has a gap that is 0.12 eV wider.", "The band gap runs from the top of the valence bands at the zone-boundary point k = (1, 0, 0) in the majority spin to the bottom of the conduction bands at a point near k = (0, 0.37, 0) in the other. The least direct gap within one spin lies at a point near k = (0, 0.35, 0). Here k is in the reciprocal axes of the conventional cell."]}, "run_times": {"relaxation_and_ground_state": ["The learned potential PET-MAD, first guess at the structure, which DFT may not use (46 atoms): 23 s on 4 vCPUs (AMD EPYC).", "r²SCAN+rVV10 single point, 14 runs: from 8 s (46 atoms, 36 k-points, spin-polarised, light settings) to 35 s (46 atoms, 30 k-points, spin-polarised, light settings) on 16 vCPUs, summing to 4.5 min.", "r²SCAN+rVV10 relaxation, 6 runs (spin-polarised): from 18 s (46 atoms, 24 k-points, 2 steps) to 2.4 min (92 atoms, 64 k-points, 2 steps) on 16 vCPUs (Intel Xeon), summing to 6.0 min.", "r²SCAN+rVV10 single point with band energies, 2 runs (46 atoms, 128 k-points, spin-polarised): 36 s (bands at 33 k-points) and 1.8 min (bands at 65 k-points) on 16 vCPUs.", "Together these used 3.5 vCPU-hours."]}}